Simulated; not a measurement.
{"formula": "K2CuCl4·2H2O", "space_group": "P4_2/mnm", "property": "phonon spectrum", "method": {"name": "harmonic phonons by finite displacements in r²SCAN", "program": "Our DFT code for the forces and phonopy 4.13 for the interpolation, with our own scripts for the force constants and sums", "known_error": "In our tests of r²SCAN, 11 of 136 crystals with a measured structure had an imaginary mode, and in 7 crystals whose lowest mode was at 20i to 73i cm⁻¹, VASP's lay within 9 cm⁻¹ of it."}, "notes": ["The force constants are from frozen waves at 6 distinct wavevectors, on a superlattice that is at least 14 Å across.", "The LO–TO splitting is from Born charges and ε∞ found by perturbation theory in our DFT code with PBEsol+U, on the crystal as relaxed in PBEsol+U, with a U of 7 eV on Cu, so the longitudinal modes and the highest frequency are less sure than the rest.", "The optical frequencies at Γ are without the shift of the longitudinal modes.", "The zone's boundary is listed only where a wave doubles the cell.", "The dispersion's lines are in the reciprocal axes of the conventional cell, and run from Γ up to the wave that doubles the primitive cell. A point with * is interpolated, which is least sure for the lowest branches, and can make a real mode imaginary. At ζ = 0 the longitudinal modes have their shift for that direction.", "A negative frequency is an imaginary one.", "The remaining notes are on the crystal's structure and ground state.", "r²SCAN can choose the wrong magnetic order, or give one to a crystal that really has none."], "caution": "Some of these results are doubtful; see the notes after them.", "values": {"has_imaginary_modes": true, "most_imaginary_frequency_cm-1": -52, "most_imaginary_at": "Z", "highest_frequency_cm-1": 3441, "optical_frequencies_at_gamma_cm-1": [-49, -49, -42, -42, 67, 67, 67, 75, 75, 76, 76, 82, 82, 82, 90, 90, 91, 103, 103, 108, 109, 109, 113, 113, 127, 127, 128, 128, 134, 137, 144, 144, 145, 148, 150, 165, 165, 168, 169, 225, 245, 250, 250, 278, 278, 308, 308, 405, 414, 472, 473, 512, 512, 555, 555, 619, 630, 632, 632, 699, 699, 741, 741, 1601, 1602, 1637, 1639, 3327, 3333, 3358, 3358, 3358, 3391, 3415, 3415], "highest_longitudinal_frequency_at_gamma_cm-1": 3441, "frequencies_at_zone_boundary_cm-1": {"Z": [-52, -52, -24, -24, 44, 44, 51, 51, 74, 74, 74, 74, 75, 75, 80, 80, 90, 90, 92, 92, 99, 99, 105, 105, 106, 106, 118, 118, 122, 122, 142, 142, 142, 142, 143, 143, 148, 148, 166, 166, 191, 191, 235, 235, 259, 259, 268, 268, 307, 307, 407, 407, 474, 474, 522, 522, 544, 544, 624, 624, 632, 632, 717, 717, 724, 724, 1610, 1610, 1632, 1632, 3347, 3347, 3358, 3358, 3384, 3384, 3414, 3414], "R": [-47, -47, -12, -12, 51, 51, 61, 61, 70, 70, 74, 74, 75, 75, 90, 90, 91, 91, 96, 96, 102, 102, 108, 108, 109, 109, 111, 111, 131, 131, 132, 132, 137, 137, 138, 138, 154, 154, 163, 163, 188, 188, 232, 232, 259, 259, 270, 270, 311, 311, 407, 407, 474, 474, 523, 523, 552, 552, 625, 625, 631, 631, 717, 717, 725, 725, 1608, 1608, 1630, 1630, 3346, 3346, 3358, 3358, 3363, 3363, 3427, 3427], "A": [-31, -31, 40, 40, 52, 52, 64, 64, 65, 65, 65, 65, 74, 74, 81, 81, 96, 96, 102, 102, 104, 104, 108, 108, 113, 113, 116, 116, 126, 126, 127, 127, 128, 128, 144, 144, 161, 161, 169, 169, 176, 176, 235, 235, 259, 259, 268, 268, 307, 307, 406, 406, 474, 474, 524, 524, 546, 546, 624, 624, 629, 629, 718, 718, 724, 724, 1607, 1607, 1630, 1630, 3340, 3340, 3358, 3358, 3372, 3372, 3418, 3418], "M": [-28, -28, -15, -15, 44, 44, 57, 57, 67, 67, 71, 71, 73, 73, 82, 82, 83, 83, 107, 107, 109, 109, 111, 111, 113, 113, 117, 117, 128, 128, 128, 128, 131, 131, 147, 147, 156, 156, 166, 166, 167, 167, 239, 239, 249, 249, 279, 279, 309, 309, 410, 410, 472, 472, 513, 513, 557, 557, 623, 623, 629, 629, 700, 700, 742, 742, 1602, 1602, 1636, 1636, 3330, 3330, 3358, 3358, 3376, 3376, 3420, 3420], "X": [-27, -27, -22, -22, 48, 48, 49, 49, 67, 67, 76, 76, 78, 78, 81, 81, 83, 83, 92, 92, 107, 107, 109, 109, 111, 111, 117, 117, 124, 124, 129, 129, 138, 138, 151, 151, 152, 152, 167, 167, 174, 174, 235, 235, 249, 249, 280, 280, 315, 315, 409, 409, 472, 472, 512, 512, 566, 566, 624, 624, 631, 631, 699, 699, 741, 741, 1602, 1602, 1637, 1637, 3330, 3330, 3358, 3358, 3370, 3370, 3430, 3430]}, "dispersion_cm-1": {"(ζ, 0, 0)": {"ζ = 0": [-49, -42, -42, -19, 0, 0, 0, 67, 67, 68, 75, 75, 76, 76, 81, 82, 82, 90, 91, 91, 103, 104, 108, 109, 109, 113, 117, 127, 128, 128, 134, 137, 144, 144, 145, 148, 150, 156, 165, 168, 169, 178, 225, 245, 250, 250, 278, 280, 308, 320, 405, 414, 472, 473, 512, 512, 555, 575, 619, 630, 632, 632, 699, 699, 741, 741, 1601, 1602, 1637, 1639, 3327, 3333, 3358, 3358, 3358, 3391, 3415, 3441], "ζ = 1/4*": [-42, -35, -33, -19, 25, 26, 40, 61, 63, 65, 76, 77, 79, 80, 81, 82, 83, 88, 92, 94, 101, 104, 109, 109, 110, 111, 116, 123, 125, 125, 132, 136, 141, 141, 147, 148, 152, 155, 167, 168, 169, 177, 228, 242, 249, 249, 279, 280, 310, 318, 406, 412, 472, 473, 512, 512, 559, 573, 620, 629, 630, 631, 699, 699, 741, 741, 1601, 1602, 1637, 1638, 3328, 3332, 3358, 3358, 3361, 3383, 3421, 3438], "ζ = 1/2": [-27, -27, -22, -22, 48, 48, 49, 49, 67, 67, 76, 76, 78, 78, 81, 81, 83, 83, 92, 92, 107, 107, 109, 109, 111, 111, 117, 117, 124, 124, 129, 129, 138, 138, 151, 151, 152, 152, 167, 167, 174, 174, 235, 235, 249, 249, 280, 280, 315, 315, 409, 409, 472, 472, 512, 512, 566, 566, 624, 624, 631, 631, 699, 699, 741, 741, 1602, 1602, 1637, 1637, 3330, 3330, 3358, 3358, 3370, 3370, 3430, 3430]}, "(ζ, ζ, 0)": {"ζ = 0": [-49, -42, -42, -19, 0, 0, 0, 67, 67, 68, 75, 75, 76, 76, 81, 82, 82, 90, 91, 91, 103, 104, 108, 109, 109, 113, 117, 127, 128, 128, 134, 137, 144, 144, 145, 148, 150, 156, 165, 168, 169, 178, 225, 245, 250, 250, 278, 280, 308, 320, 405, 414, 472, 473, 512, 512, 555, 575, 619, 630, 632, 632, 699, 699, 741, 741, 1601, 1602, 1637, 1639, 3327, 3333, 3358, 3358, 3358, 3391, 3415, 3441], "ζ = 1/8*": [-49, -39, -36, 12, 12, 18, 31, 63, 65, 67, 76, 77, 78, 78, 80, 81, 82, 89, 91, 93, 102, 103, 108, 109, 110, 110, 117, 125, 127, 128, 133, 137, 142, 143, 146, 147, 151, 156, 166, 167, 168, 177, 227, 244, 249, 250, 278, 280, 308, 319, 405, 413, 472, 473, 512, 512, 557, 573, 619, 630, 630, 632, 699, 699, 741, 741, 1601, 1602, 1637, 1638, 3327, 3333, 3358, 3358, 3359, 3388, 3416, 3441], "ζ = 1/4*": [-47, -32, -21, 24, 28, 35, 56, 58, 62, 66, 74, 75, 79, 80, 80, 81, 85, 89, 91, 94, 101, 105, 106, 109, 111, 112, 117, 124, 125, 129, 130, 132, 137, 140, 147, 149, 152, 156, 166, 168, 168, 175, 230, 242, 249, 250, 279, 280, 309, 316, 407, 412, 472, 473, 512, 513, 560, 568, 621, 627, 629, 631, 699, 699, 742, 742, 1602, 1602, 1636, 1637, 3328, 3331, 3357, 3358, 3364, 3382, 3417, 3436], "ζ = 1/2": [-28, -28, -15, -15, 44, 44, 57, 57, 67, 67, 71, 71, 73, 73, 82, 82, 83, 83, 107, 107, 109, 109, 111, 111, 113, 113, 117, 117, 128, 128, 128, 128, 131, 131, 147, 147, 156, 156, 166, 166, 167, 167, 239, 239, 249, 249, 279, 279, 309, 309, 410, 410, 472, 472, 513, 513, 557, 557, 623, 623, 629, 629, 700, 700, 742, 742, 1602, 1602, 1636, 1636, 3330, 3330, 3358, 3358, 3376, 3376, 3420, 3420]}, "(0, 0, ζ)": {"ζ = 0": [-49, -49, -42, -42, 0, 0, 0, 67, 67, 67, 75, 75, 76, 76, 81, 82, 82, 90, 90, 102, 103, 103, 108, 109, 109, 113, 113, 127, 127, 128, 128, 134, 137, 144, 144, 148, 150, 150, 165, 165, 168, 206, 225, 245, 250, 250, 278, 278, 308, 308, 405, 414, 472, 474, 512, 512, 555, 555, 619, 630, 632, 632, 699, 699, 741, 741, 1602, 1605, 1637, 1639, 3333, 3358, 3358, 3358, 3383, 3391, 3415, 3415], "ζ = 1/4*": [-51, -51, -34, -34, 24, 24, 47, 63, 63, 75, 75, 75, 75, 76, 82, 82, 86, 86, 87, 96, 96, 103, 106, 109, 109, 116, 116, 122, 122, 123, 137, 137, 140, 143, 143, 144, 148, 152, 166, 166, 177, 202, 229, 242, 253, 253, 274, 274, 307, 307, 405, 411, 473, 475, 516, 516, 550, 550, 620, 628, 632, 632, 705, 705, 735, 735, 1605, 1608, 1635, 1636, 3337, 3355, 3358, 3358, 3382, 3388, 3415, 3415], "ζ = 1/2": [-52, -52, -24, -24, 44, 44, 51, 51, 74, 74, 74, 74, 75, 75, 80, 80, 90, 90, 92, 92, 99, 99, 105, 105, 106, 106, 118, 118, 122, 122, 142, 142, 142, 142, 143, 143, 148, 148, 166, 166, 191, 191, 235, 235, 259, 259, 268, 268, 307, 307, 407, 407, 474, 474, 522, 522, 544, 544, 624, 624, 632, 632, 717, 717, 724, 724, 1610, 1610, 1632, 1632, 3347, 3347, 3358, 3358, 3384, 3384, 3414, 3414]}}, "density_of_states": {"bin_width_cm-1": 200, "percent_of_modes": [50, 10, 10, 10, 0, 0, 0, 0, 5, 0, 0, 0, 0, 0, 0, 0, 8, 3], "percent_imaginary": 4.1}, "mean_frequency_cm-1": null, "zero_point_energy_meV_per_atom": null, "vibrational_entropy_J_per_K_mol_atoms": null, "isochoric_heat_capacity_J_per_K_mol_atoms": null}, "structure": {"cell": {"a": 7.433, "c": 7.878}, "sites": [["K", "4d", 0, 0.5, 0.25], ["Cu", "2a", 0, 0, 0], ["O", "4e", 0, 0, 0.2471], ["H", "8j", 0.0757, 0.0757, 0.3201], ["Cl", "4f", 0.2164, 0.2164, 0], ["Cl", "4g", 0.2769, 0.7231, 0]], "relaxed_in": "r²SCAN", "starting_structure": "a measured one from the Crystallography Open Database"}, "ground_state": {"method": "r²SCAN", "program": "our DFT code", "energy_above_hull_meV_per_atom": 3, "magnetic_order": "ferromagnetic"}, "notes_on_the_results": {"notes": ["There are imaginary modes at 6 of the 6 wavevectors that were calculated. The lowest calculated mode is 52i cm⁻¹ at Z. It has 63% of its kinetic energy on O, 20% on K and 17% on Cl, and moves the atoms mostly perpendicular to c. O moves furthest. So the crystal would distort at 0 K, unless zero-point motion prevents it. Heat can make such a structure stable, which harmonic phonons can't show.", "The sums over the modes don't count as values, since they need every mode to be real. With every imaginary mode, which is 4.1% of all, taken as a real one of the same size, the sums over the zone give a mean frequency of 630 cm⁻¹, a zero-point energy of 117.2 meV per atom, and at 298 K an entropy of 28.4 and a heat capacity of 18.2 J/(K·mol of atoms). The lowest gap in the spectrum runs from 206 to 225 cm⁻¹.", "The forces are those of its calculated ferromagnetic order at 0 K.", "The remaining notes are on the crystal's structure and ground state.", "Without a U, the gap in r²SCAN of a compound with moments on an open d shell can be several times too narrow."]}, "run_times": {"this_property": ["Our DFT code, r²SCAN single point, 58 runs (spin-polarised): from 15 s (26 atoms, 64 k-points) to 87 s (52 atoms, 32 k-points) on 16 vCPUs (AMD EPYC), summing to 58 min.", "Our DFT code, PBEsol+U single point, 2 runs (26 atoms, 3×3×3 k-mesh, spin-polarised): 11 s each on 4 vCPUs (AMD EPYC).", "Our DFT code, PBEsol+U single point (26 atoms, 5×5×5 k-mesh, spin-polarised): 11 s on 16 vCPUs (AMD EPYC).", "Our DFT code, PBEsol+U search for the lowest filling of the orbitals (26 atoms, 8 k-points, spin-polarised, light settings): 42 s on 4 vCPUs (AMD EPYC).", "Our DFT code, PBEsol+U relaxation (26 atoms, 3×3×3 k-mesh, spin-polarised, 6 steps): 12 s on 16 vCPUs (AMD EPYC).", "Our DFT code, PBEsol+U single point with band energies, 2 runs (26 atoms, 5×5×5 k-mesh, spin-polarised): 12 s (bands at 25 k-points) and 14 s (bands at 19 k-points) on 16 vCPUs (AMD EPYC).", "Our DFT code, PBEsol+U DFPT permittivity and Born charges with their ground state (26 atoms, 36 k-points, further k-points of its own for the field's response, spin-polarised): 40 s on 16 vCPUs (AMD EPYC).", "phonopy, phonon spectrum and thermal properties from given force constants (26 atoms): 4 s on 4 vCPUs (AMD EPYC).", "phonopy, phonon density of states from given force constants (26 atoms): 3 s on 4 vCPUs (AMD EPYC).", "phonopy, phonon dispersion from given force constants (26 atoms): 2 s on 4 vCPUs (AMD EPYC).", "Together these used 16 vCPU-hours."]}}